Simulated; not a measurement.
{"formula": "Ba3Au2Ga4", "space_group": "C2/m", "property": "orbital make-up of the electronic states", "method": {"name": "r²SCAN, with Löwdin's projections of the states", "program": "our DFT code", "known_error": "In our tests on 61 crystals, our DFT code and VASP agreed within 0.05 eV on a centre and 1 point on a share nine times in ten, but another choice of orbitals often changes a share by 10 to 60% of itself, and typically moves a centre by 0.1 eV, or by 0.3 for an early metal's d and 0.7 for a metal's p."}, "notes": ["Our DFT code projects the states on free atoms' orbitals, made orthogonal by Löwdin's method, and our own script averages over energy, so counts and shares are approximate.", "A shell's centre is the mean energy of the middle 80% of its filled states, over all its element's atoms, and its marks are the means around their 10% and 90% points. Its count includes its share of the bonds, so a formally empty shell has one too.", "Energies are from the Fermi level, and states are counted down to −12 eV, or −17 for Ba 5p, Ga 4s and Ga 4p. A shell may have gaps between its marks, so its centre is a mean and needn't be a level. Weight in a distant band can pull a mark far out, and the centre too.", "Densities of states are of both spins, and are converged to about 5%, except beside narrow peaks and in dips. Those at the Fermi level are averaged over about 0.1 eV, so beside a steep edge they take in its tail.", "The rest of the states lies in shells that aren't named, such as most elements' outer s, or in no orbital, as between the atoms. Most metals' empty p shells aren't projected on, so their neighbours' counts and shares take in part of that weight.", "The empty d shell of Ba is projected on for the shares, and not for the counts.", "The d shell of Ba is wide enough to take in part of the neighbours' states, so its weight at the Fermi level can be too high.", "These states are calculated without spin–orbit coupling, which would split Au 5d and Ba 5p."], "structure": {"cell": {"a": 12.605, "b": 4.405, "c": 9.34, "beta": 95.91}, "sites": [["Ba", "2a", 0, 0, 0], ["Ba", "4i", 0.3254, 0, 0.3313], ["Au", "4i", 0.3914, 0, 0.7266], ["Ga", "4i", 0.0501, 0, 0.3917], ["Ga", "4i", 0.2773, 0, 0.9493]], "relaxed_in": "r²SCAN", "starting_structure": "a calculated one from the Alexandria database"}, "values": {"filled_shells": {"Ba 5p": {"electrons_per_atom": 6.0, "centre_eV": -13.84, "lower_mark_eV": -14.1, "upper_mark_eV": -13.5}, "Au 5d": {"electrons_per_atom": 9.7, "centre_eV": -4.7, "lower_mark_eV": -5.4, "upper_mark_eV": -4.1}, "Ga 4s": {"electrons_per_atom": 1.4, "centre_eV": -6.16, "lower_mark_eV": -8.0, "upper_mark_eV": -2.0}, "Ga 4p": {"electrons_per_atom": 2.7, "centre_eV": -2.12, "lower_mark_eV": -6.9, "upper_mark_eV": -0.3}}, "states_at_the_fermi_level_per_eV_per_atom": 0.54, "mean_states_per_eV_per_atom_in_ranges_from_the_fermi_level": {"−1.5 to 0 eV": 0.58, "−0.3 to 0 eV": 0.53, "0 to 0.3 eV": 0.69, "0 to 1.5 eV": 0.61}, "shares_at_the_fermi_level_percent": {"Ga 4p": 52, "Ba 5d": 32, "Au 5d": 4, "Ga 4s": 3, "the rest": 10}, "states_at_the_fermi_level_per_eV_per_atom_of_its_element": {"Ba 5d": 0.51, "Au 5d": 0.087, "Ga 4s": 0.036, "Ga 4p": 0.63}}, "ground_state": {"method": "r²SCAN", "program": "our DFT code", "energy_above_hull_meV_per_atom": 52, "magnetic_order": "none"}, "notes_on_the_results": {"notes": ["Within 1.5 eV of the Fermi level the density of states, per eV and atom and averaged over about 0.1 eV, is highest (0.80) at +0.45 eV. Within 1.5 eV of the Fermi level it is lowest (0.34) at the lower end of that range."]}, "run_times": {"this_property": ["Our DFT code, r²SCAN single point with density of states, 2 runs (9 atoms, 324 k-points, 1,792-point k-mesh for the density of states): 95 s to 1.8 min each on 16 vCPUs (Intel Xeon).", "Of these, the runs added for the analysis of the shells (methods run: r²SCAN) used 29 vCPU-minutes.", "Of these, the runs added for the analysis of the Fermi level (methods run: r²SCAN) used 25 vCPU-minutes.", "A calculation may also rest on runs that weren't added for it."]}}